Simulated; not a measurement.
{"formula": "Ba3Sn5", "space_group": "Cmcm", "property": "plasma frequency and Fermi velocity", "method": {"name": "r²SCAN", "program": "The DFT code and BoltzTraP2 26.3.1", "known_error": "In our tests on 28 metals, its plasma frequencies missed the measured ones by 13% in the median and were mostly too high, most of all in the magnets Fe and FeSn, at 1.7 and 2.6 times the measured."}, "notes": ["BoltzTraP2 interpolated the bands from 1210 irreducible k-points. The sums over the Fermi surface are at 300 K, without spin–orbit coupling. The plasma frequency is Drude's, unscreened. All electrons are taken to have one mean free path λ, which isn't calculated. Correlations that make electrons heavier are left out."], "structure": {"cell": {"a": 11.116, "b": 9.123, "c": 11.231}, "sites": [["Ba", "4c", 0, 0.1506, 0.25], ["Ba", "8e", 0.2946, 0, 0], ["Sn", "4c", 0, 0.5542, 0.25], ["Sn", "8f", 0, 0.194, 0.5618], ["Sn", "8g", 0.1906, 0.7876, 0.25]], "relaxed_in": "r²SCAN", "starting_structure": "a measured one from the Crystallography Open Database"}, "values": {"plasma_frequency_eV": 2.1, "rms_fermi_velocity_1e5_m_per_s": 3.52, "resistivity_times_mean_free_path_1e-16_ohm_m2": 41.1, "lowest_plasma_frequency_eV": 1.82, "highest_plasma_frequency_eV": 2.23, "resistivity_times_mean_free_path_along_best_axis_1e-16_ohm_m2": 37.2, "resistivity_times_mean_free_path_along_worst_axis_1e-16_ohm_m2": 49.8}, "ground_state": {"method": "r²SCAN", "program": "dft", "energy_above_hull_meV_per_atom": 11, "magnetic_order": "none"}, "notes_on_the_results": {"notes": ["The plasma frequency is 2.23 eV along c, 2.21 along b and 1.82 along a, with a root mean square of 2.10. On their own k-mesh, these sums have 0.48 states per eV and atom at the Fermi level.", "The resistivity times λ is 37.2 × 10⁻¹⁶ Ω m² along c, 38.4 along b and 49.8 along a, with a harmonic mean of 41.1."]}, "run_times": {"this_property": ["r²SCAN single point with band energies, 9 runs (16 atoms, 96 k-points): from 16 s (bands at 32 k-points) to 2.4 min (bands at 1,210 k-points) on 16 vCPUs (AMD EPYC), summing to 8.2 min.", "BoltzTraP2, band interpolation and Boltzmann transport, 5 runs (16 atoms, 4 bands): from 2 s (32 irreducible k-points) to 8 s (1,210 irreducible k-points) on 4 vCPUs (AMD EPYC), summing to 18 s.", "Together these used 2.2 vCPU-hours."]}}